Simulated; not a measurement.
{"formula": "RbYS4", "space_group": "P4/nbm", "property": "refractive index and optical absorption", "method": {"name": "r²SCAN by independent particles, moved to HSE06's gap, without excitons, local fields, phonons or spin–orbit coupling", "program": "dft", "known_error": "In our tests on 54 crystals with direct gaps over 1.2 eV, it missed the refractive index measured below the gap by 3% on average, while Abbe numbers were about a quarter too high, and absorption near the edge was often only half the measured."}, "notes": ["Local fields, which are strong in a molecule or a molecular ion, would lower the index most along its bonds, and can halve the birefringence.", "The onsets share the error of HSE06's gap. In our tests on 150 semiconductors to which it gave 1 to 4 eV, HSE06 missed the measured gap by 0.3 eV on average, and was up to about 1 eV too narrow in ionic ones.", "The remaining notes are on the crystal's structure and ground state.", "The gap in r²SCAN is typically 20 to 30% too narrow, by our tests."], "structure": {"origin_choice": 2, "cell": {"a": 5.955, "c": 8.25}, "sites": [["Rb", "2a", 0.25, 0.25, 0], ["Y", "2b", 0.25, 0.25, 0.5], ["S", "8m", 0.125, 0.875, 0.3035]], "relaxed_in": "r²SCAN", "starting_structure": "a calculated one, made by putting other elements into a structure from the Materials Project or the Crystallography Open Database and relaxing it with the learned potential PET-OMat"}, "values": {"refractive_index_at_long_wavelengths": 2.3, "electronic_permittivity": 5.27, "refractive_index_at_589_nm": 2.42, "refractive_index_at_589_nm_by_polarisation": {"across c": 2.54, "along c": 2.16}, "birefringence_at_long_wavelengths": 0.32, "birefringence_at_589_nm": 0.377, "abbe_number": null, "onset_of_direct_absorption_at_1_per_μm_eV": 3.21, "onset_above_band_gap_eV": 1.19, "onset_of_direct_absorption_at_10_per_μm_eV": 3.72, "direct_absorption_at_589_nm_per_μm": 0, "efficiency_of_an_ideal_solar_cell_0.5_μm_thick_by_direct_absorption_percent": 2.2}, "ground_state": {"method": "r²SCAN", "program": "dft", "energy_above_hull_meV_per_atom": 12, "magnetic_order": "none"}, "notes_on_the_results": {"notes": ["Every transition is moved up by 0.56 eV, which makes the least direct gap 2.43 eV, as in HSE06. The band gap in HSE06 is 2.02 eV, and without phonons nothing is absorbed between the two.", "The transition across r²SCAN's least direct gap, at Γ, is forbidden or nearly so: its Kane energy 2|p|²/m is under 0.01 eV. The first transition at that point whose mean Kane energy is 1 eV or more lies 2.08 eV higher.", "Direct absorption that is under 1 per μm, but can still matter in a thick piece, begins at the least direct gap of 2.43 eV.", "The polarisations' onsets lie close together: their spread, from where one reaches 1 per μm to where all do, is 0.03 eV.", "Up to 9 eV, the mean ε₂, smoothed by 0.1 eV, has peaks of 9.6 at 5.9 eV and 6.9 at 8.0 eV.", "The mean index rises by 0.1027 from 656 to 486 nm, for an Abbe number of 13.8, which doesn't count, since the crystal absorbs at or near those wavelengths.", "Sunlight (AM1.5G) offers 14.1 mA/cm² above the band gap of 2.02 eV, of which a film 500 nm thick on a mirror, with no reflection at its front, absorbs 1.4 by direct transitions. With only the radiative loss of a perfect absorber with that gap, a film's efficiency would be 2.2%. With so indirect a gap a real film also absorbs with a phonon's help, as silicon does, and could be far more efficient."]}, "run_times": {"this_property": ["HSE06 single point with band energies (12 atoms, 64 k-points, bands at 2 k-points): 22 s on 16 vCPUs (Intel Xeon).", "r²SCAN single point with independent-particle optics (12 atoms, 64 k-points, 108 bands, k·p interpolation between the k-points): 48 s on 4 vCPUs (AMD EPYC).", "r²SCAN single point with independent-particle optics (12 atoms, 64 k-points, 1 k-point for the optics, 32 empty bands): 21 s on 4 vCPUs (Intel Xeon).", "Together these used 10 vCPU-minutes."]}}